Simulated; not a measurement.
{"formula": "ZrCu6In6", "space_group": "Immm", "property": "electric field gradients and quadrupole couplings", "method": {"name": "r²SCAN", "program": "dft", "known_error": "In our tests on 74 crystals, 83 quadrupole couplings of various elements lay typically 10% from the measured ones, and within 25% four times in five, though small ones can be far off."}, "notes": ["The gradients are for atoms at rest. Vzz is the tensor's principal value of largest size. A coupling is the size of eQVzz/h, for the isotope's tabulated quadrupole moment Q (Stone, IAEA, INDC(NDS)-0833, 2021). A site's number counts its element's sites in the structure's order.", "Spin–orbit coupling is left out, which can move the gradients at and beside In. In our tests it moved some heavy elements' by next to nothing, and Bi's in Bi₂Se₃ by over half."], "caution": "Some of these results are doubtful; see the notes after them.", "structure": {"cell": {"a": 5.417, "b": 8.996, "c": 9.045}, "sites": [["Zr", "2a", 0, 0, 0], ["Cu", "4h", 0, 0.2563, 0.5], ["Cu", "8k", 0.25, 0.25, 0.25], ["In", "4g", 0, 0.3354, 0], ["In", "4i", 0, 0, 0.3372], ["In", "4j", 0.5, 0, 0.1697]], "relaxed_in": "r²SCAN", "starting_structure": "a guess, made by putting other elements into another crystal's structure, and relaxing or resizing it with learned potentials"}, "values": {"sites": {"Zr": {"Vzz_1e21_V_per_m2": -2.44, "asymmetry": 0.36, "isotope": "91Zr", "quadrupole_coupling_size_MHz": 10.4, "highest_NQR_line_MHz": 3.04}, "Cu1": {"Vzz_1e21_V_per_m2": 2.37, "asymmetry": 0.68, "Vzz_axis": "along b", "isotope": "63Cu", "quadrupole_coupling_size_MHz": 12.6, "highest_NQR_line_MHz": 6.76}, "Cu2": {"Vzz_1e21_V_per_m2": 2.59, "asymmetry": 0.7, "Vzz_axis": "at 80° to its shortest bond (to Cu)", "isotope": "63Cu", "quadrupole_coupling_size_MHz": 13.8, "highest_NQR_line_MHz": 7.42}, "In1": {"Vzz_1e21_V_per_m2": 5.64, "asymmetry": 0.76, "isotope": "115In", "quadrupole_coupling_size_MHz": 105, "highest_NQR_line_MHz": 16.7}, "In2": {"Vzz_1e21_V_per_m2": 13.7, "asymmetry": 0.45, "isotope": "115In", "quadrupole_coupling_size_MHz": 257, "highest_NQR_line_MHz": 42.1}, "In3": {"Vzz_1e21_V_per_m2": 13.3, "asymmetry": 0.03, "isotope": "115In", "quadrupole_coupling_size_MHz": 248, "highest_NQR_line_MHz": 41.3}}}, "ground_state": {"method": "r²SCAN", "program": "dft", "energy_above_hull_meV_per_atom": 7, "magnetic_order": "none"}, "notes_on_the_results": {"notes": ["By Löwdin's projections, Cu1's d orbitals hold 9.76 electrons, and dxy + dx²−y² − (dxz + dyz)/2 − dz² is +0.02, with z along the axis of Vzz; Cu2's d orbitals hold 9.76 electrons, and dxy + dx²−y² − (dxz + dyz)/2 − dz² is +0.02, with z along the axis of Vzz. These counts move charge from anions to cations, so they compare only between sites with like neighbours, and to about 0.03 electron. A positive imbalance makes Vzz more positive, but uneven p orbitals, which aren't counted, often outweigh it.", "At Zr, In1, In2 and In3, a coarser mesh of k-points may change the gradient by up to a quarter, or by 0.04 × 10²¹ V/m² where it is small."]}, "run_times": {"this_property": ["r²SCAN single point with electric field gradients, 2 runs (13 atoms): 11 s (384 k-points) and 24 s (864 k-points) on 16 vCPUs (AMD EPYC).", "r²SCAN single point (13 atoms, 384 k-points): 16 s on 16 vCPUs (AMD EPYC).", "Together these used 14 vCPU-minutes."]}}